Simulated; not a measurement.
{"formula": "SnS", "space_group": "Pnma", "property": "sound speeds, the Debye temperature, and rough estimates of the thermal conductivity", "method": {"name": "Christoffel's equation for sound, starting from the crystal as relaxed in revPBE+D3", "program": "dft", "run_in": "revPBE+D3", "by_quantity": ["Debye temperature, longitudinal speed of sound, transverse speed of sound: revPBE+D3, from the elastic constants"], "in_general": "The elastic constants, from strained cells in the ground state's own method, give the speeds and the Debye temperature. Cahill's model gives the conductivity of a glass, and Slack's formula a rough one for the crystal, with no scattering calculated and the anharmonicity guessed from Poisson's ratio. In our test on 51 measured crystals, with r²SCAN's elastic constants, Slack's was typically off by a factor of 2.6, either way. The ground state's own program gives the stresses. Our own scripts fit the elastic constants to them, and apply the published formulas."}, "structure": {"cell": {"a": 11.063, "b": 3.986, "c": 4.2}, "sites": [["Sn", "4c", 0.1172, 0.25, 0.102], ["S", "4c", 0.3534, 0.25, 0.0234]], "relaxed_in": "revPBE+D3", "starting_structure": "a measured one from the Crystallography Open Database"}, "values": {"longitudinal_sound_speed_of_a_polycrystal_in_km/s": 3.77, "shear_sound_speed_of_a_polycrystal_in_km/s": 2.24, "Debye_mean_of_the_sound_speeds_in_km/s": 2.44, "highest_sound_speed_in_any_direction_in_km/s": 4.47, "lowest_sound_speed_in_any_direction_in_km/s": 1.53, "acoustic_impedance_of_a_polycrystal_in_MRayl": 20.4, "Debye_temperature_from_the_elastic_constants_in_K": 254, "least_lattice_thermal_conductivity_at_300_K_by_Cahill's_model_in_W/(m_K)": 0.54, "lattice_thermal_conductivity_at_300_K_by_Slack's_formula_in_W/(m_K)": 4.9}, "notes_on_the_results": {"notes": ["Sound, from the elastic constants by the DFT code's revPBE+D3: in a polycrystal 3.77 km/s lengthwise and 2.24 in shear, from a bulk modulus of 40.7 GPa, a shear modulus of 27.2 GPa and a density of 5.41 g/cm³. Its acoustic impedance is 20.4 MRayl.", "The three waves' speeds in km/s are 3.86, 2.31 and 2.28 along a; 4.08, 3.07 and 2.31 along b; 3.07, 2.95 and 2.28 along c. Over all directions they range from 1.53 to 4.47.", "Debye temperature: 254 K, from a mean speed of 2.44 km/s, which is over the single crystal's directions and weights the slowest waves most.", "Cahill's model gives 0.54 W/(m K) at 300 K for the conductivity that its lattice would have as a glass, which is roughly the least that it could have.", "Slack's formula gives 4.9 W/(m K) at 300 K, for 8 atoms in the primitive cell and a Grüneisen parameter of 1.39, which is only guessed from Poisson's ratio, 0.23. No scattering of phonons was calculated."]}, "run_times": {"this_calculation": ["revPBE+D3 relaxation in a fixed cell for the elastic constants, 6 runs (8 atoms, 288 k-points): from 22 s (5 steps) to 26 s (6 steps) on 16 vCPUs (AMD EPYC), summing to 2.4 min.", "revPBE+D3 relaxation in a fixed cell for the elastic constants (8 atoms, 288 k-points, 1 step): 9 s on 4 vCPUs (AMD EPYC).", "Together these used 38 vCPU-minutes."]}}